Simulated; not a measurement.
{"formula": "BaCu2Ga", "space_group": "P6_3/mmc", "property": "relaxed structure and formation energy", "method": {"name": "r²SCAN", "program": "dft", "known_error": "On alloys and other crystals with few anions or none in our tests, it missed measured formation enthalpies by 0.05 eV per atom and volumes by 1.5% on average. Its competing phases and elements may have used any of our builds. Put on one zero, their energies agreed within 0.13 meV per atom in nine of ten, but about one magnetic run in fifty ended in another state."}, "notes": ["A learned potential took the relaxation's first steps, and DFT finished it. No distortion of lower symmetry was looked for, except any that an order of spins or orbitals brings, so the crystal may be unstable against one.", "The hull is built from a list of measured and predicted phases of these elements, in the same method. Most of those were relaxed by a learned potential and then loosely by DFT, which in a few left the potential's cell as it was.", "In our tests the cohesive energies of 22 transition metals missed by 0.4 eV per atom on average, and a compound carries its elements' errors in proportion.", "The states at the Fermi level are averaged over about 0.1 eV.", "The formation energy is relative to bcc Ba, fcc Cu and α-Ga."], "values": {"formation_energy_eV_per_atom": -0.252, "energy_above_hull_meV_per_atom": 4, "cohesive_energy_eV_per_atom": 3.42, "band_gap_eV": 0.0, "states_at_fermi_level_per_eV_per_atom": 0.48, "unenhanced_sommerfeld_coefficient_mJ_per_K2_per_mol_of_atoms": 1.14, "density_g_per_cm3": 6.18, "volume_Å3_per_atom": 22.46, "magnetic_order": "none", "dimensions_of_bonding": 3, "is_polar": false, "nearest_neighbours_Å": {"Cu–Ga": 2.49, "Ba–Cu": 3.16}, "neighbours": {"Ba": "8 Cu (2 at 3.16 and 6 at 3.53 Å) and 6 Ga at 3.76 Å", "Cu": "3 Ga at 2.49 Å, 3 Cu at 2.55 Å and 4 Ba (1 at 3.16 and 3 at 3.53 Å)", "Ga": "6 Cu at 2.49 Å and 6 Ba at 3.76 Å"}, "lowest_mixture_of_other_formulas": [{"formula": "BaCuGa", "space_group": "P2_13", "share_of_atoms": 0.75, "formation_energy_eV_per_atom": -0.341, "structure_is_from": "Alexandria"}, {"formula": "Cu", "share_of_atoms": 0.25}], "energy_above_that_mixture_meV_per_atom": 4}, "structure": {"cell": {"a": 4.27, "c": 11.376}, "sites": [["Ba", "2c", "1/3", "2/3", 0.25], ["Cu", "4f", "1/3", "2/3", 0.5282], ["Ga", "2a", 0, 0, 0]], "relaxed_in": "r²SCAN", "before_relaxation": {"source": "a calculated one from the Alexandria database", "space_group": "P6_3/mmc", "cell": {"a": 4.317, "c": 11.469}, "sites": [["Ba", "2c", "1/3", "2/3", 0.25], ["Cu", "4f", "1/3", "2/3", 0.53], ["Ga", "2a", 0, 0, 0]]}}, "notes_on_the_results": {"notes": ["Another structure of this formula, one from the Materials Project in space group R-3m, lies 1 meV per atom above the crystal, which counts as a tie, and has nearly the same volume.", "No lower state came from starting with parallel spins."]}, "run_times": {"relaxation_and_ground_state": ["The learned potential PET-MAD, first guess at the structure, which DFT may not use (8 atoms): 10 s on 4 vCPUs (AMD EPYC).", "r²SCAN single point, 5 runs (8 atoms): from 7 s (192 k-points, light settings) to 15 s (720 k-points) on 4 vCPUs (AMD EPYC), summing to 60 s.", "r²SCAN relaxation (8 atoms, 324 k-points, 5 steps): 21 s on 4 vCPUs (AMD EPYC).", "r²SCAN single point with band energies (8 atoms, 324 k-points, bands at 120 k-points): 24 s on 4 vCPUs (AMD EPYC).", "Together these used 7.7 vCPU-minutes."]}}